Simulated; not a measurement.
{"formula": "RbYbF3", "space_group": "Pm-3m", "property": "electric field gradients and quadrupole couplings", "method": {"name": "r²SCAN", "program": "dft", "known_error": "In our tests on 74 crystals, none a known magnet or with a U, 83 quadrupole couplings lay typically 10% from the measured ones, but small ones can be far off, and in four salts with nearly degenerate d orbitals Fe's Mössbauer splittings were mostly 1.6 to 3 times too large."}, "notes": ["The gradients are for atoms at rest. Vzz is the tensor's principal value of largest size.", "Spin–orbit coupling is left out, which can move the gradients at and beside Yb. In our tests it moved some heavy elements' by next to nothing, and Bi's in Bi₂Se₃ by over half.", "The gradients are those of the magnetic state, whose order, uneven filling of the orbitals or slight distortion can give a site a gradient or an asymmetry that the structure's symmetry forbids. Where it makes a site's atoms differ, the largest is given.", "The remaining notes are on the crystal's structure and ground state.", "r²SCAN binds trivalent Yb too weakly, by about 0.6 eV for each Yb atom beyond its usual error, and divalent YbCl₂ by 0.4, in our tests against measurement.", "r²SCAN can give a metal moments that are too large, or that the real one lacks, and can choose the wrong order."], "caution": "The crystal's structure or ground state is in some doubt; see the notes after the results.", "structure": {"cell": {"a": 4.542}, "sites": [["Rb", "1a", 0, 0, 0], ["Yb", "1b", 0.5, 0.5, 0.5], ["F", "3c", 0, 0.5, 0.5]], "relaxed_in": "r²SCAN", "starting_structure": "a calculated one from the Materials Project"}, "values": {"sites": {"Rb": {"Vzz_1e21_V_per_m2": 0.0}, "Yb": {"Vzz_1e21_V_per_m2": 0.0}, "F": {"Vzz_1e21_V_per_m2": 1.06, "asymmetry": 0.0, "Vzz_axis": "along ⟨100⟩ (towards a neighbouring Yb)"}}}, "ground_state": {"method": "r²SCAN", "program": "dft", "energy_above_hull_meV_per_atom": 20, "magnetic_order": "ferromagnetic", "kind_of_order_is_decided_in_this_method": false}, "notes_on_the_results": {"notes": ["Among the atoms of F, Vzz lies along 3 different directions.", "By Löwdin's projections, F's p orbital along the axis of Vzz holds 1.88 electrons, and the two across it 1.89 each on average. These counts move charge from anions to cations, so they compare only between sites with like neighbours, and to about 0.03 electron. In our tests an imbalance of under 0.2 electron followed the gradient poorly.", "The remaining notes are on the crystal's structure and ground state.", "Another structure of this formula, one built by analogy in space group Pnma, lies 5 meV per atom below the crystal.", "The magnetic order is undecided, since no order with opposed spins was tried.", "r²SCAN puts ytterbium's filled 4f states too high, which often closes a gap, and then makes its magnetic order unreliable. In that functional the crystal's electrons nearly fill whole bands, so the real one may well be a semiconductor.", "Spin–orbit coupling takes the ground state's density of states at the Fermi level from 0.66 to 0.00 per eV per atom. So large a change may come from a sharp peak, and is then unreliable.", "Its moment on Yb probably comes from its 4f states lying too high, since divalent Yb has none."]}, "run_times": {"this_property": ["r²SCAN single point with electric field gradients, 2 runs (5 atoms, spin-polarised): 43 s (2,048 k-points) and 69 s (4,394 k-points) on 4 vCPUs (AMD EPYC).", "r²SCAN single point (5 atoms, 11×11×11 k-mesh, spin-polarised): 36 s on 4 vCPUs (AMD EPYC).", "Together these used 9.9 vCPU-minutes."]}}